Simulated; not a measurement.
{"formula": "La2Zr2O7", "space_group": "Fd-3m", "property": "the elastic constants, and the bulk, shear and Young's moduli", "method": {"name": "small strains, starting from the crystal as relaxed in PBE", "program": "our DFT code", "run_in": "PBE", "as_run": ["Our DFT code strained the relaxed crystal, in PBE."], "in_general": "The cell is strained slightly along each independent direction, its atoms are relaxed, and the elastic constants are read from the stresses, in the ground state's own method and magnetic order. The moduli are Hill's means for a dense polycrystal at 0 K. They say how a perfect crystal gives at first, and nothing of when it yields or breaks. Our DFT code, VASP or ABINIT gives the forces and stresses, and our own scripts fit the constants to them. Outside our DFT code they also relax the atoms, and they correct VASP's stress for its cutoff."}, "notes": ["Our DFT code strained the relaxed crystal, in PBE."], "values": {"bulk_modulus_in_GPa": 157, "shear_modulus_in_GPa": 83, "Young's_modulus_in_GPa": 212}, "structure": {"origin_choice": 2, "cell": {"a": 10.858}, "sites": [["La", "16c", 0, 0, 0], ["Zr", "16d", 0.5, 0.5, 0.5], ["O", "8a", 0.125, 0.125, 0.125], ["O", "48f", 0.4183, 0.125, 0.125]], "relaxed_in": "PBE", "starting_structure": "a measured one from the Crystallography Open Database"}, "notes_on_the_results": {"notes": ["Elastic constants in GPa (atoms relaxed under strains of about 1%): C₁₁ = 263, C₁₂ = 103, C₄₄ = 85.0.", "A polycrystal, by Hill's mean: bulk modulus 157 GPa, shear modulus 83.0 GPa, Young's modulus 212 GPa, Poisson's ratio 0.27."]}, "run_times": {"this_calculation": ["Our DFT code, PBE relaxation in a fixed cell for the elastic constants, 2 runs (22 atoms, 4×4×4 k-mesh, 3 steps): 9 to 10 s each on 16 vCPUs (AMD EPYC)."]}}